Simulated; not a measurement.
{"formula": "C6H6CdINO3", "space_group": "P-1", "property": "relaxed structure and formation energy", "method": {"name": "r²SCAN+rVV10", "program": "dft", "known_error": "On molecular and organic crystals with hydrogen in our tests, none with a Hubbard U, it put 14 formation energies 0.1 eV per atom below their measured enthalpies, and made volumes 5% too small, on average. Its competing phases and elements may have used any of our builds. Put on one zero, their energies agreed within 0.13 meV per atom in nine of ten, but about one magnetic run in fifty ended in another state."}, "notes": ["The values with spin–orbit coupling rest on a further run, with no atom moved. All the others leave it out.", "The hull is built from a list of measured and predicted phases of these elements, in the same method. Most of those were relaxed by a learned potential and then loosely by DFT, which in a few left the potential's cell as it was.", "The formation energy leaves out zero-point energy, which matters with so much hydrogen.", "An organic compound can lie far above the hull and still keep, since its bonds change only over high barriers.", "The groups are judged by their atoms' distances, and leave out bonds to metals.", "A label such as H1 counts that element's sites, in the structure's order.", "The formation energy is relative to N₂ molecules, H₂ molecules, hcp Cd, graphite, O₂ molecules and solid I₂.", "Our list of phases has no other structure of this formula, so none was compared.", "The gap in r²SCAN+rVV10 is typically 20 to 30% too narrow, by our tests.", "With spin–orbit coupling a gap in r²SCAN+rVV10 is usually too narrow, so it needn't be nearer the real one than the gap without."], "values": {"formation_energy_eV_per_atom": -0.481, "energy_above_hull_meV_per_atom": 163, "cohesive_energy_eV_per_atom": 4.73, "band_gap_eV": 3.46, "gap_is_direct": false, "least_direct_gap_eV": 3.47, "density_g_per_cm3": 2.78, "volume_Å3_per_atom": 12.61, "magnetic_order": "none", "formation_energy_with_spin_orbit_eV_per_atom": -0.479, "band_gap_with_spin_orbit_eV": 3.34, "least_direct_gap_with_spin_orbit_eV": 3.35, "covalent_groups_of_non_metals_per_formula_unit": {"C6H4NO2": 1, "H2O": 1}, "dimensions_of_bonding": 1, "is_polar": false, "nearest_neighbours_Å": {"H–O": 0.97, "H–C": 1.08, "C–O": 1.25, "N–C": 1.33, "C–C": 1.39, "N–Cd": 2.29, "H–I": 2.6}, "neighbours": {"N": "2 C at 1.33 and 1.34 Å (119° apart) and 1 Cd at 2.29 Å", "H1, H2, H3 and H4": "1 C at 1.08 to 1.09 Å", "H5": "1 O at 0.99 Å, facing 1 O at 1.68 Å (O–H···O 176°)", "H6": "1 O at 0.97 Å, facing 1 I at 2.60 Å (O–H···I 171°)", "Cd": "1 N at 2.29 Å, 3 O (1 at 2.33, 1 at 2.35 and 1 at 2.38 Å) and 2 I at 2.88 and 2.96 Å [CdNO₃I₂ octahedron, angles 56 to 109°]", "C1 and C4": "1 H at 1.08 to 1.09 Å, 1 N at 1.33 to 1.34 Å and 1 C at 1.39 Å (N–C–C 122°)", "C2": "2 O at 1.25 and 1.28 Å (122° apart) and 1 C at 1.49 Å", "C3": "3 C (2 at 1.39 and 1 at 1.49 Å)", "C5 and C6": "1 H at 1.08 Å and 2 C at 1.39 Å (C–C–C 119°)", "O1 and O2": "1 C at 1.25 to 1.28 Å and 1 Cd at 2.33 to 2.38 Å (C–O–Cd 90 to 92°)", "O3": "2 H at 0.97 and 0.99 Å (106° apart) and 1 Cd at 2.35 Å", "I": "1 H at 2.60 Å (bonded to another atom) and 2 Cd at 2.88 and 2.96 Å (Cd–I–Cd 89°)"}, "shortest_distances_of_other_pairs_Å": {"Cd–C": 2.69}, "lowest_mixture_of_other_formulas": [{"formula": "Cd(NH3)2I2", "space_group": "C2/m", "share_of_atoms": 0.306, "formation_energy_eV_per_atom": -0.53, "structure_is_by_analogy": true}, {"formula": "C", "share_of_atoms": 0.306}, {"formula": "H2O", "space_group": "R-3", "share_of_atoms": 0.25, "formation_energy_eV_per_atom": -1.067, "structure_is_from": "the Materials Project"}, {"formula": "CdCO3", "space_group": "R-3c", "share_of_atoms": 0.139, "formation_energy_eV_per_atom": -1.547, "structure_is_from": "the Materials Project"}], "energy_above_that_mixture_meV_per_atom": 163}, "measured": ["Measured at an unlisted temperature: a = 7.506 Å, b = 7.986 Å, c = 9.014 Å, α = 104.13°, β = 91.82° and γ = 114.49° (Yang et al., Zeitschrift für Kristallographie - New Crystal Structures 224, 423, 2009; COD 8102473). The relaxed volume is 3.7% smaller. In the measured cell, the relaxed fractional coordinates put every atom but H within 0.10 Å of its measured place, and every H within 0.28 Å. A measured place of H is often rough, above all where it was found with X-rays, which hardly see H and put it too near the atom that it is bonded to.", "Measured: volume 13.09 Å³/atom (296 K, diffraction)."], "structure": {"cell": {"a": 7.363, "b": 7.991, "c": 8.86, "alpha": 104.05, "beta": 93.16, "gamma": 114.25}, "sites": [["N", "2i", 0.2124, 0.3476, 0.1998], ["H", "2i", 0.1553, 0.2045, 0.3699], ["H", "2i", 0.2699, 0.4706, 0.0179], ["H", "2i", 0.2897, 0.9255, 0.9436], ["H", "2i", 0.3254, 0.2036, 0.8434], ["H", "2i", 0.3631, 0.1194, 0.5264], ["H", "2i", 0.3854, 0.322, 0.6205], ["Cd", "2i", 0.2009, 0.614, 0.361], ["C", "2i", 0.1949, 0.2001, 0.2532], ["C", "2i", 0.2116, 0.8888, 0.2318], ["C", "2i", 0.2234, 0.0462, 0.1651], ["C", "2i", 0.2583, 0.3476, 0.0554], ["C", "2i", 0.2687, 0.0454, 0.0145], ["C", "2i", 0.2873, 0.1987, 0.9592], ["O", "2i", 0.1959, 0.735, 0.1412], ["O", "2i", 0.2191, 0.9169, 0.3809], ["O", "2i", 0.4451, 0.2332, 0.6173], ["I", "2i", 0.245, 0.5766, 0.6741]], "relaxed_in": "r²SCAN+rVV10", "before_relaxation": {"source": "a measured one from the Crystallography Open Database", "space_group": "P-1", "cell": {"a": 7.506, "b": 7.986, "c": 9.014, "alpha": 104.13, "beta": 91.82, "gamma": 114.49}, "sites": [["N", "2i", 0.2155, 0.3494, 0.2058], ["H", "2i", 0.169, 0.2026, 0.3575], ["H", "2i", 0.2672, 0.4459, 0.023], ["H", "2i", 0.2802, 0.9409, 0.9594], ["H", "2i", 0.3173, 0.1989, 0.87], ["H", "2i", 0.37, 0.127, 0.542], ["H", "2i", 0.4063, 0.3198, 0.6447], ["Cd", "2i", 0.2008, 0.6135, 0.3636], ["C", "2i", 0.1996, 0.2017, 0.2582], ["C", "2i", 0.2136, 0.8898, 0.2395], ["C", "2i", 0.2264, 0.0484, 0.172], ["C", "2i", 0.2571, 0.3449, 0.0615], ["C", "2i", 0.2665, 0.0448, 0.0221], ["C", "2i", 0.2855, 0.1963, 0.9685], ["O", "2i", 0.198, 0.7363, 0.1496], ["O", "2i", 0.2198, 0.9165, 0.3837], ["O", "2i", 0.4461, 0.237, 0.6203], ["I", "2i", 0.2388, 0.5817, 0.669]]}}, "notes_on_the_results": {"notes": ["DFT reaches this structure both by itself and after a learned potential has taken the relaxation's first steps. No distortion of lower symmetry was looked for, except any that an order of spins or orbitals brings, so the crystal may be unstable against one.", "Through its 1 N, 3 O and 2 I, Cd shares an edge with 1 Cd. That count leaves out C.", "The strongest bonds, judged by their lengths, form chains, and the shortest contact between those is H–O at 1.68 Å. Between atoms other than H it is O–O at 2.67 Å.", "The relaxed crystal is itself among the listed phases, and the Materials Project or the COD lists a sample in its space group.", "No moments survive from a start with parallel spins.", "The band gap is indirect, from a point near k = (0.33, −0.27, 0.5) to the zone-boundary point k = (0, 0, 0.5). The least direct gap lies at the zone-boundary point k = (0, 0, 0.5). Here k is in the reciprocal axes of the conventional cell."]}, "run_times": {"relaxation_and_ground_state": ["The learned potential PET-MAD, first guess at the structure, which DFT may not use (36 atoms): 18 s on 4 vCPUs (Intel Xeon).", "r²SCAN+rVV10 single point, 3 runs (36 atoms): from 10 s (18 k-points) to 15 s (3×3×3 k-mesh, spin-polarised) on 16 vCPUs (AMD EPYC), summing to 38 s.", "r²SCAN+rVV10 relaxation, 4 runs (36 atoms): from 15 s (18 k-points, 7 steps) to 47 s (3×3×3 k-mesh, 13 steps) on 16 vCPUs (AMD EPYC), summing to 2.0 min.", "r²SCAN+rVV10 single point with band energies, 2 runs (36 atoms, 3×3×3 k-mesh): 18 s (bands at 51 k-points) and 30 s (bands at 106 k-points) on 16 vCPUs (AMD EPYC).", "r²SCAN+rVV10+SOC single point with band energies, 2 runs (36 atoms, 18 k-points): 20 s (bands at 12 k-points) and 23 s (with a search for the band edges over many further k-points) on 16 vCPUs (AMD EPYC).", "Together these used 68 vCPU-minutes."]}}